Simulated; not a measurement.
{"material": "amorphous SiO₂/largely crystalline HfO₂ with an oxide layer of 75% Ta and 25% Mo", "family": "dipole layers between amorphous silica and largely crystalline hafnia", "design": {"dopant": "Mo", "codopant": "Ta", "share": 75}, "added_cations_1e14_per_cm2": {"Mo": 1.81, "Ta": 5.44}, "method": "Learned potentials made this structure. NEP89 quenched the two films, and PET-MAD relaxed them, and then, with every mass set to 25 u, melted the middle of the stack at 5000 K, held it at 3200 K for 4.5 ps, cooled it to 1400 K in 9 ps and then to 100 K, and relaxed it. r²SCAN at 500 eV (PAW, Γ point, dipole correction) then relaxed it for up to 12 steps, towards 0.12 eV/Å. Atoms tagged 0 stayed where the potentials put them, and those tagged 2 moved as one body. The undoped stacks' and crystalline oxides' values were calculated beforehand in the DFT code, with the same PAW files. A threshold shift is the vacuum step of a blank, which is the same stack with a layer of HfO₂, less this stack's.", "check_against_measurements": "This method missed its check: for six elements, differences between mean shifts were 0.32 V off, where 0.25 was allowed and predicting no change gives 0.44. That supports a large change's direction, and not its size. The other quantities are unchecked. No measured shift was compared for Mo.", "limits": "There is no silicon channel, gate metal or fixed charge, and the layer was put at the interface by hand. The potentials have no explicit long-range electrostatics. PET-MAD's energies favour large dipoles more than r²SCAN's do, so it probably exaggerates differences between layers. The slab's free faces can set its gap. The melt's height is fixed by an assumed volume for each oxide, which the added thickness mostly repeats.", "note": "This is one small glass. Its step scatters from glass to glass by 0.6 to 1.2 V, depending on the layer, so only the mean of many is a prediction. A state's shares are as the DFT code divides it among the atoms, and another division would give other shares.", "zero_of_the_shifts": "The blank only adds HfO₂ to HfO₂, which should shift nothing, yet its vacuum step lies 0.26 ± 0.05 V from that of the stack with no layer, for an unknown cause. So the zero of these shifts is unsure by about that much, and those from the blank were mostly more negative than the measured ones.", "threshold_shift_of_all_cells_V": {"mean": -0.332, "standard_error": 0.071, "cells": 123, "mean_from_the_stack_with_no_layer": -0.061}, "r2SCAN": {"vacuum_step_hafnia_less_silica_eV": -0.892, "slab_gap_eV": 2.087, "highest_filled_state_shares": {"O": 0.96, "Si": 0.0, "Hf": 0.04, "Ta": 0.0, "Mo": 0.0}, "lowest_empty_state_shares": {"O": 0.39, "Si": 0.0, "Hf": 0.02, "Ta": 0.07, "Mo": 0.52}, "threshold_shift_V": -0.398, "largest_force_left_eV_per_angstrom": 0.101, "dopants": {"Mo": {"effective_coordination_number": 4.69, "oxygen_bond_angstrom": 1.83, "share_of_its_oxygens_on_Si": 0.1, "share_of_its_oxygens_on_Hf": 0.4}, "Ta": {"effective_coordination_number": 5.04, "oxygen_bond_angstrom": 1.932, "share_of_its_oxygens_on_Si": 0.23, "share_of_its_oxygens_on_Hf": 0.35}}, "Si_O_Si_bridges": 44, "oxygens_on_one_Si": 8, "O_O_bonds": 0}, "structure_from_the_learned_potentials": {"cell_angstrom": [10.5, 10.5, 30.0], "elements": "O O O Si O Si Si Si Si O O O Si O O Si O O Si O Si O O Si O Si O Si O Si O O O O O Si O O Si O Si O O O O O O Si O O O O O O O Si O Si Si Si Si O Si O O O O O Si O O O O Hf O Hf Hf O O O O O O O O O Hf Hf O O O Hf O Hf O O O O Hf O Hf O O O Hf O Hf Hf O O O O Hf Hf Hf O Hf Hf O Hf O O O Hf Hf Hf O O O Hf O Hf O O O O O O O O Hf O O O O O O O O O O O Ta Ta O O Ta O O Ta O Ta O O O O O O Ta O O Mo Mo", "tags": "10100111100101111100001100001000111111010101001000010001111010110101010022122122122221112121112222212211211121221221111211112212122111212111122211111111111111111111111111111", "positions_angstrom": [[4.375, 3.511, 10.895], [8.64, 5.703, 7.558], [1.941, 9.719, 9.209], [5.654, 4.928, 6.748], [6.681, 10.021, 8.857], [5.397, 0.455, 8.827], [0.4, 5.884, 15.265], [3.134, 4.371, 11.405], [1.421, 4.735, 9.176], [6.353, 4.644, 8.194], [8.553, 8.902, 7.44], [10.053, 2.044, 11.66], [1.719, 0.686, 8.539], [9.312, 3.134, 15.284], [6.654, 5.63, 11.639], [8.739, 8.19, 11.008], [5.152, 1.113, 10.301], [4.516, 2.035, 17.875], [2.967, 1.622, 5.97], [2.766, 3.223, 5.659], [8.082, 9.222, 8.937], [2.188, 3.916, 8.028], [7.948, 7.693, 9.66], [0.824, 2.631, 10.875], [8.873, 7.211, 5.411], [7.969, 4.474, 8.405], [9.904, 9.843, 5.399], [2.728, 4.519, 6.612], [8.712, 4.179, 12.559], [0.227, 0.651, 5.94], [0.451, 7.987, 6.78], [4.494, 1.259, 5.476], [6.846, 2.932, 11.23], [8.993, 9.684, 10.27], [8.333, 4.586, 9.945], [3.192, 8.706, 9.032], [1.514, 1.594, 9.853], [5.062, 7.69, 12.445], [8.563, 2.838, 6.017], [10.164, 7.544, 11.508], [8.208, 5.837, 5.987], [5.055, 2.036, 12.952], [2.876, 1.287, 7.564], [0.621, 2.287, 13.958], [8.455, 3.114, 7.63], [5.592, 3.574, 5.883], [1.967, 3.317, 11.854], [9.53, 8.482, 6.226], [0.432, 0.506, 7.555], [6.58, 5.996, 5.94], [1.726, 0.815, 5.278], [3.627, 7.868, 10.356], [4.114, 5.325, 6.874], [0.811, 6.047, 8.566], [7.326, 1.817, 5.601], [6.497, 6.936, 12.597], [2.205, 7.735, 12.475], [0.661, 7.415, 12.784], [3.619, 7.211, 11.846], [1.43, 6.865, 7.314], [5.349, 2.326, 11.375], [1.761, 5.754, 6.163], [7.61, 4.354, 11.36], [0.322, 3.841, 9.912], [8.563, 4.352, 5.331], [6.714, 7.217, 16.712], [5.712, 1.647, 7.715], [4.328, 9.757, 8.521], [5.797, 2.002, 6.144], [7.716, 7.992, 12.282], [2.737, 7.598, 7.945], [9.898, 2.016, 5.636], [8.208, 3.124, 22.909], [9.681, 10.123, 24.294], [7.544, 8.306, 21.14], [9.683, 3.123, 24.294], [1.844, 8.373, 23.19], [4.508, 4.108, 19.706], [0.477, 4.871, 24.661], [2.957, 6.623, 22.906], [4.191, 6.431, 15.789], [5.678, 6.625, 22.712], [8.536, 1.374, 24.722], [3.285, 4.873, 24.72], [8.206, 6.626, 22.91], [9.154, 0.416, 13.666], [1.265, 1.579, 19.34], [3.749, 3.836, 17.616], [0.476, 8.374, 24.664], [2.09, 4.977, 20.962], [5.677, 10.123, 22.713], [8.683, 7.47, 17.255], [9.656, 4.928, 20.926], [9.054, 6.846, 20.834], [0.43, 3.122, 22.706], [5.725, 1.372, 24.669], [2.959, 3.123, 22.905], [8.536, 8.375, 24.722], [4.431, 3.122, 24.296], [2.15, 0.158, 18.218], [7.094, 1.374, 23.198], [3.284, 1.374, 24.719], [2.665, 8.097, 18.592], [9.982, 8.545, 20.805], [7.096, 4.874, 23.196], [5.072, 3.808, 15.426], [2.912, 6.737, 20.219], [8.582, 10.027, 20.643], [0.428, 10.122, 22.707], [10.324, 2.837, 19.941], [0.428, 6.624, 22.707], [8.537, 4.876, 24.721], [6.106, 5.628, 19.469], [7.092, 8.374, 23.199], [1.846, 4.871, 23.19], [0.485, 6.688, 19.506], [0.677, 4.706, 19.512], [0.891, 8.892, 19.355], [7.078, 4.729, 21.014], [4.428, 10.122, 24.297], [9.547, 4.503, 17.955], [9.485, 6.303, 15.888], [7.53, 4.565, 16.31], [4.27, 2.672, 21.006], [1.845, 1.373, 23.19], [9.682, 6.624, 24.293], [5.453, 5.034, 17.657], [5.726, 4.872, 24.666], [7.996, 1.388, 21.202], [4.429, 6.622, 24.296], [5.68, 3.122, 22.712], [6.368, 1.101, 18.475], [5.526, 1.461, 20.272], [7.694, 10.218, 18.918], [3.284, 8.373, 24.718], [2.107, 8.327, 21.038], [0.476, 1.374, 24.661], [2.513, 1.643, 20.896], [3.203, 9.102, 16.203], [10.444, 0.176, 19.816], [8.53, 3.222, 20.68], [2.956, 10.123, 22.906], [8.205, 10.124, 22.91], [5.724, 8.373, 24.671], [10.207, 2.132, 17.31], [7.038, 1.947, 16.539], [0.51, 0.291, 15.706], [8.579, 9.088, 15.785], [4.746, 0.765, 15.359], [1.059, 4.474, 15.758], [0.223, 8.596, 13.839], [6.572, 6.323, 14.1], [5.782, 2.178, 14.783], [2.903, 7.332, 16.848], [2.54, 5.248, 10.196], [7.67, 2.893, 18.802], [5.99, 5.787, 15.82], [3.629, 5.618, 12.319], [7.991, 6.584, 19.045], [0.834, 2.55, 15.791], [2.799, 5.723, 18.108], [9.24, 2.521, 13.361], [1.981, 3.354, 18.571], [2.614, 2.186, 16.27], [4.849, 6.924, 20.028], [7.44, 2.148, 13.856], [5.095, 10.124, 17.86], [0.455, 6.04, 13.636], [3.663, 0.316, 16.965], [1.383, 7.04, 15.869], [10.156, 8.581, 17.848], [9.855, 9.832, 14.832], [8.539, 3.311, 17.081]]}, "structure_after_r2SCAN": {"cell_angstrom": [10.5, 10.5, 30.0], "elements": "O O O Si O Si Si Si Si O O O Si O O Si O O Si O Si O O Si O Si O Si O Si O O O O O Si O O Si O Si O O O O O O Si O O O O O O O Si O Si Si Si Si O Si O O O O O Si O O O O Hf O Hf Hf O O O O O O O O O Hf Hf O O O Hf O Hf O O O O Hf O Hf O O O Hf O Hf Hf O O O O Hf Hf Hf O Hf Hf O Hf O O O Hf Hf Hf O O O Hf O Hf O O O O O O O O Hf O O O O O O O O O O O Ta Ta O O Ta O O Ta O Ta O O O O O O Ta O O Mo Mo", "tags": "10100111100101111100001100001000111111010101001000010001111010110101010022122122122221112121112222212211211121221221111211112212122111212111122211111111111111111111111111111", "positions_angstrom": [[4.444, 3.581, 10.844], [8.64, 5.703, 7.558], [1.94, 9.715, 9.201], [5.654, 4.928, 6.748], [6.681, 10.021, 8.857], [5.416, 0.483, 8.857], [0.605, 6.028, 15.218], [3.188, 4.413, 11.37], [1.438, 4.746, 9.176], [6.353, 4.644, 8.194], [8.553, 8.902, 7.44], [10.105, 2.086, 11.682], [1.719, 0.686, 8.539], [9.429, 3.25, 15.283], [6.722, 5.682, 11.621], [8.81, 8.24, 10.985], [5.22, 1.164, 10.337], [4.576, 2.273, 17.905], [2.967, 1.622, 5.97], [2.766, 3.223, 5.659], [8.082, 9.222, 8.937], [2.188, 3.916, 8.028], [7.99, 7.703, 9.666], [0.873, 2.648, 10.882], [8.873, 7.211, 5.411], [7.969, 4.474, 8.405], [9.904, 9.843, 5.399], [2.728, 4.519, 6.612], [8.804, 4.273, 12.535], [0.227, 0.651, 5.94], [0.451, 7.987, 6.78], [4.494, 1.259, 5.476], [6.911, 2.981, 11.273], [9.01, 9.726, 10.235], [8.372, 4.594, 9.929], [3.202, 8.716, 9.021], [1.529, 1.594, 9.852], [5.136, 7.724, 12.405], [8.563, 2.838, 6.017], [10.251, 7.627, 11.458], [8.208, 5.837, 5.987], [5.072, 2.224, 12.989], [2.876, 1.287, 7.564], [0.698, 2.409, 13.926], [8.455, 3.114, 7.63], [5.592, 3.574, 5.883], [2.048, 3.335, 11.821], [9.53, 8.482, 6.226], [0.432, 0.506, 7.555], [6.58, 5.996, 5.94], [1.726, 0.815, 5.278], [3.68, 7.878, 10.324], [4.114, 5.325, 6.874], [0.811, 6.047, 8.566], [7.326, 1.817, 5.601], [6.58, 6.998, 12.565], [2.294, 7.833, 12.45], [0.74, 7.547, 12.746], [3.686, 7.256, 11.824], [1.43, 6.865, 7.314], [5.398, 2.409, 11.393], [1.761, 5.754, 6.163], [7.68, 4.404, 11.361], [0.355, 3.857, 9.931], [8.563, 4.352, 5.331], [6.982, 7.459, 16.666], [5.712, 1.647, 7.715], [4.326, 9.802, 8.556], [5.797, 2.002, 6.144], [7.797, 8.057, 12.26], [2.737, 7.598, 7.945], [9.898, 2.016, 5.636], [8.359, 3.454, 22.898], [9.833, 10.453, 24.282], [7.741, 8.619, 21.136], [9.834, 3.453, 24.283], [1.995, 8.703, 23.179], [4.715, 4.412, 19.699], [0.628, 5.201, 24.65], [3.108, 6.953, 22.895], [4.446, 6.729, 15.829], [5.829, 6.955, 22.701], [8.687, 1.704, 24.711], [3.436, 5.203, 24.709], [8.357, 6.956, 22.899], [9.131, 0.557, 13.642], [1.436, 1.878, 19.302], [4.023, 4.156, 17.684], [0.628, 8.704, 24.653], [2.29, 5.259, 20.935], [5.828, 10.453, 22.702], [8.938, 7.662, 17.265], [9.859, 5.246, 20.892], [9.25, 7.164, 20.874], [0.582, 3.452, 22.695], [5.876, 1.703, 24.658], [3.11, 3.453, 22.894], [8.688, 8.705, 24.711], [4.582, 3.452, 24.285], [2.299, 0.368, 18.261], [7.246, 1.704, 23.186], [3.435, 1.704, 24.708], [2.846, 8.356, 18.554], [10.176, 8.845, 20.739], [7.247, 5.204, 23.185], [5.122, 4.012, 15.574], [3.064, 7.066, 20.213], [8.783, 10.349, 20.654], [0.579, 10.452, 22.696], [10.519, 3.125, 19.949], [0.58, 6.954, 22.696], [8.689, 5.206, 24.71], [6.316, 5.997, 19.51], [7.244, 8.705, 23.188], [1.998, 5.202, 23.179], [0.732, 6.966, 19.463], [0.87, 4.99, 19.486], [1.08, 9.204, 19.289], [7.276, 5.067, 21.021], [4.579, 10.453, 24.286], [9.656, 4.726, 17.985], [9.737, 6.468, 15.924], [7.714, 4.754, 16.239], [4.407, 3.01, 21.024], [1.996, 1.704, 23.179], [9.833, 6.954, 24.282], [5.718, 5.354, 17.706], [5.877, 5.203, 24.655], [8.181, 1.713, 21.198], [4.58, 6.952, 24.285], [5.832, 3.452, 22.701], [6.468, 1.357, 18.539], [5.659, 1.781, 20.332], [7.855, 10.538, 18.955], [3.435, 8.703, 24.707], [2.27, 8.656, 21.013], [0.628, 1.704, 24.65], [2.659, 1.982, 20.876], [3.303, 9.348, 16.17], [10.604, 0.479, 19.762], [8.724, 3.538, 20.68], [3.107, 10.454, 22.895], [8.356, 10.454, 22.898], [5.876, 8.703, 24.66], [10.338, 2.35, 17.317], [7.164, 2.219, 16.641], [0.511, 0.449, 15.683], [8.694, 9.218, 15.772], [5.011, 0.895, 15.419], [1.236, 4.599, 15.672], [0.299, 8.764, 13.751], [6.704, 6.426, 14.07], [5.825, 2.406, 14.809], [3.076, 7.558, 16.812], [2.572, 5.277, 10.168], [7.816, 3.162, 18.838], [6.229, 6.019, 15.855], [3.666, 5.664, 12.291], [8.196, 6.9, 19.065], [0.964, 2.685, 15.757], [3.0, 5.982, 18.075], [9.307, 2.627, 13.38], [2.135, 3.624, 18.442], [2.688, 2.108, 16.142], [5.005, 7.242, 20.029], [7.479, 2.374, 13.933], [5.228, 10.357, 17.935], [0.537, 6.172, 13.591], [3.797, 0.506, 16.983], [1.644, 7.169, 15.726], [10.407, 8.817, 17.743], [9.912, 9.978, 14.774], [8.679, 3.499, 17.105]]}, "run_times": ["melt and quench of 2 cells with the learned potential PET-MAD, 64 runs (173 atoms): 2,261 to 5,002 s each on 4 vCPUs (AMD EPYC, Intel Xeon).", "r²SCAN relaxation, 128 runs (173 atoms): 143 to 1,154 s each on 16 vCPUs (AMD EPYC, Intel Xeon).", "HSE06 single point, 4 runs (173 atoms): 465 to 1,065 s each on 16 vCPUs (AMD EPYC, Intel Xeon)."]}